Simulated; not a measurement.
{"formula": "MgNi4O8", "space_group": "R-3m", "property": "electric field gradients and quadrupole couplings", "method": {"name": "r²SCAN+U (U = 2.4 eV on Ni)", "program": "our DFT code", "known_error": "In our tests on 74 crystals, none a known magnet or with a U, 83 quadrupole couplings lay typically 10% from the measured ones, but small ones can be far off, and in four salts with nearly degenerate d orbitals Fe's Mössbauer splittings were mostly 1.6 to 3 times too large."}, "notes": ["The gradients are for atoms at rest. Vzz is the tensor's principal value of largest size. A coupling is the size of eQVzz/h, for the isotope's tabulated quadrupole moment Q (Stone, IAEA, INDC(NDS)-0833, 2021). A site's number counts its element's sites in the structure's order.", "The gradients are those of the magnetic state, whose order, uneven filling of the orbitals or slight distortion can give a site a gradient or an asymmetry that the structure's symmetry forbids. Where it makes a site's atoms differ, the largest is given. An NQR line leaves out the hyperfine field of that order, which would split it.", "The remaining notes are on the crystal's structure and ground state.", "In our tests on oxides of divalent Mn or Ni, the gap in r²SCAN with a U was mostly too narrow, by up to 1.8 eV.", "r²SCAN+U can choose the wrong magnetic order, or give one to a crystal that really has none."], "caution": "Some of these results are doubtful; see the notes after them.", "structure": {"cell": {"a": 5.657, "c": 14.46}, "sites": [["Mg", "3a", 0, 0, 0], ["Ni", "3b", 0, 0, 0.5], ["Ni", "9e", 0.5, 0, 0], ["O", "6c", 0, 0, 0.2679], ["O", "18h", 0.1535, 0.8465, 0.5972]], "relaxed_in": "r²SCAN+U (U = 2.4 eV on Ni)", "starting_structure": "a calculated one from the Materials Project"}, "values": {"sites": {"Mg": {"Vzz_1e21_V_per_m2": 0.72, "asymmetry": 0.0, "Vzz_axis": "along c", "isotope": "25Mg", "quadrupole_coupling_size_MHz": 3.49, "highest_NQR_line_MHz": 1.05}, "Ni1": {"Vzz_1e21_V_per_m2": -1.15, "asymmetry": 0.0, "isotope": "61Ni", "quadrupole_coupling_size_MHz": 4.52, "highest_NQR_line_MHz": 2.26}, "Ni2": {"Vzz_1e21_V_per_m2": 3.28, "asymmetry": 0.34, "isotope": "61Ni", "quadrupole_coupling_size_MHz": 12.9, "highest_NQR_line_MHz": 6.55}, "O1": {"Vzz_1e21_V_per_m2": -4.64, "asymmetry": 0.0, "isotope": "17O", "quadrupole_coupling_size_MHz": 2.87, "highest_NQR_line_MHz": 0.861}, "O2": {"Vzz_1e21_V_per_m2": -9.5, "asymmetry": 0.43, "isotope": "17O", "quadrupole_coupling_size_MHz": 5.88, "highest_NQR_line_MHz": 1.71}}}, "ground_state": {"method": "r²SCAN+U", "program": "our DFT code", "energy_above_hull_meV_per_atom": 57, "magnetic_order": "antiferromagnetic"}, "notes_on_the_results": {"notes": ["The gradient at Ni1 and Ni2 is less sure than the known error says. In our repeats of gradients over 0.3 × 10²¹ V/m² that passed our other checks, our DFT code's and VASP's sizes differed by over a quarter at 17 of 48 sites of Ni and 12 of 44 of Ir, against 4% of all others."]}, "run_times": {"this_property": ["Our DFT code, r²SCAN+U single point with electric field gradients (26 atoms, 200 k-points, spin-polarised): 30 s on 16 vCPUs (AMD EPYC)."]}}